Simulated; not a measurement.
{"formula": "BaZrO3", "space_group": "Pm-3m", "property": "the optical frequencies, with the atoms that move in each", "method": {"name": "lattice dynamics at Γ, starting from the crystal as relaxed in vdW-DF3-opt2", "program": "VASP 6.6.1", "run_in": "vdW-DF3-opt2", "as_run": ["VASP calculated the vibrations at Γ from displacements in vdW-DF3-opt2, for the relaxed crystal."], "in_general": "The harmonic frequencies at the zone centre of the primitive cell are calculated in the ground state's own method and magnetic order, for a metal or an insulator. They leave out the longitudinal shift, anharmonicity and the rest of the zone, so they can't show that a crystal is stable. Against 15 or more crystals' measurements, r²SCAN's and HSE06's highest frequency was typically 2 or 3% off, more if soft. Our DFT code gives the force constants, or VASP the forces on displaced atoms, from which our own scripts take them. The scripts impose the crystal's symmetry and the acoustic sum rule, and find the modes."}, "notes": ["VASP calculated the vibrations at Γ from displacements in vdW-DF3-opt2, for the relaxed crystal."], "structure": {"cell": {"a": 4.199}, "sites": [["Ba", "1a", 0, 0, 0], ["Zr", "1b", 0.5, 0.5, 0.5], ["O", "3c", 0, 0.5, 0.5]], "relaxed_in": "vdW-DF3-opt2", "starting_structure": "a measured one from the Crystallography Open Database"}, "values": {"lowest_optical_vibration_at_Γ_in_cm⁻¹": 100, "highest_vibration_at_Γ_without_the_longitudinal_shift_in_cm⁻¹": 504}, "notes_on_the_results": {"notes": ["Optical vibrations at Γ in cm⁻¹, each with the element that has the largest share of its kinetic energy: 100 (×3, 45% O), 185 (×3, 100% O), 193 (×3, 54% Zr), 504 (×3, 98% O). In a polar crystal these are the transverse frequencies.", "Each element's frequency in cm⁻¹, if one of its atoms moved in every primitive cell, all in step, with the other atoms held, as a root mean square over sites and directions: Ba 84, Zr 160 and O 318. The root mean square of all the frequencies at Γ, with the three acoustic ones as zero, is 259 cm⁻¹."]}, "run_times": {"this_calculation": ["VASP, vdW-DF3-opt2 forces in one displaced cell for Γ phonons, 8 runs (5 atoms, 128 k-points): 20 to 56 s each on 16 vCPUs, summing to 4.6 min."]}}